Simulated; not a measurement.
{"series": "Loss of I from TeIZ as a radical, in the gas", "what_changes": "the ligand Z, which stays", "about": "These values are gathered from the members' own records, and the series may have further members that aren't given here. A pair of members is compared in the methods that have both. The methods disagree on it if two put it in opposite orders, each by more than any stated margin, and it's otherwise too close to tell if one is within that margin. Signs are counted likewise. A percentage is null where the mean size is within the margin. Agreement between methods doesn't show that they're right.", "quantities": [{"quantity": "the reaction's enthalpy at 298 K, in kJ/mol", "methods_and_checks": ["Single points, in Gaussian bases, on PBE0-D3(BJ) structures, with shared vibrational and spin–orbit terms. CCSD(T) is in a triple-zeta basis, with MP2's correction to quadruple zeta. A member may never have been made. The check that follows covers only the members that are marked as within it. On 36 measured main-group bond enthalpies (nearly all to H, halogens or alkyls, and none of them to Ga or In), ωB97M-V is off by a mean of 10 kJ/mol (3.1%), and passes the marks that were set beforehand."], "members": [{"member": "TeHI (Z = H)", "note": "It's within the check. TeH has a degenerate ground state, whose spin–orbit lowering (about 22 kJ/mol to first order) is treated only roughly, and may be missed in part or wholly. Every method shares that error.", "ωB97M-V": 142.4, "PBE0-D3(BJ)": 162.3, "r²SCAN-D4": 155.5, "ωB97M(2)": 157.0, "CCSD(T)": 153.1}, {"member": "TeMeI (Z = Me)", "note": "It's within the check. TeMe has a degenerate ground state, whose spin–orbit lowering (about 22 kJ/mol to first order) is treated only roughly, and may be missed in part or wholly. Every method shares that error.", "ωB97M-V": 150.5, "PBE0-D3(BJ)": 169.9, "r²SCAN-D4": 163.4, "ωB97M(2)": 166.1, "CCSD(T)": 162.4}, {"member": "TeClI (Z = Cl)", "note": "It's within the check. TeCl has a degenerate ground state, whose spin–orbit lowering (about 22 kJ/mol to first order) is treated only roughly, and may be missed in part or wholly. Every method shares that error.", "ωB97M-V": 140.3, "PBE0-D3(BJ)": 161.7, "r²SCAN-D4": 157.0, "ωB97M(2)": 156.0, "CCSD(T)": 152.7}, {"member": "TeI2 (Z = I)", "note": "It's within the check. TeI has a degenerate ground state, whose spin–orbit lowering (about 25 kJ/mol to first order) is treated only roughly, and may be missed in part or wholly. Every method shares that error.", "ωB97M-V": 133.5, "PBE0-D3(BJ)": 153.5, "r²SCAN-D4": 147.0, "ωB97M(2)": 149.2, "CCSD(T)": 145.5}], "agreement": {"margin": 4.0, "all methods": {"on_each_member's_sign": {"agree": 4, "disagree": 0}, "on_each_pair's_order": {"agree": 5, "disagree": 0, "too_close_to_tell": 1}}, "PBE0-D3(BJ) against ωB97M-V": {"on_each_member's_sign": {"agree": 4, "disagree": 0}, "on_each_pair's_order": {"agree": 5, "disagree": 0, "too_close_to_tell": 1}, "mean_difference": 20.2, "mean_absolute_difference_as_percent_of_the_mean_size": 14.2, "mean_absolute_difference_in_changes_between_members_as_percent_of_their_mean_size": 11.5}, "r²SCAN-D4 against ωB97M-V": {"on_each_member's_sign": {"agree": 4, "disagree": 0}, "on_each_pair's_order": {"agree": 5, "disagree": 0, "too_close_to_tell": 1}, "mean_difference": 14.0, "mean_absolute_difference_as_percent_of_the_mean_size": 9.9, "mean_absolute_difference_in_changes_between_members_as_percent_of_their_mean_size": 22.2}, "ωB97M(2) against ωB97M-V": {"on_each_member's_sign": {"agree": 4, "disagree": 0}, "on_each_pair's_order": {"agree": 5, "disagree": 0, "too_close_to_tell": 1}, "mean_difference": 15.4, "mean_absolute_difference_as_percent_of_the_mean_size": 10.9, "mean_absolute_difference_in_changes_between_members_as_percent_of_their_mean_size": 6.4}, "CCSD(T) against ωB97M-V": {"on_each_member's_sign": {"agree": 4, "disagree": 0}, "on_each_pair's_order": {"agree": 5, "disagree": 0, "too_close_to_tell": 1}, "mean_difference": 11.7, "mean_absolute_difference_as_percent_of_the_mean_size": 8.3, "mean_absolute_difference_in_changes_between_members_as_percent_of_their_mean_size": 9.8}}}, {"quantity": "the length of the bond that breaks, in Å", "methods_and_checks": ["Relaxed in PBE0-D3(BJ), in the DFT code. On 33 measured gas-phase bond lengths, PBE0-D3(BJ) is off by a mean of 0.009 Å (0.5%), and passes the marks that were set beforehand."], "members": [{"member": "TeHI (Z = H)", "PBE0-D3(BJ)": 2.687}, {"member": "TeMeI (Z = Me)", "PBE0-D3(BJ)": 2.687}, {"member": "TeClI (Z = Cl)", "PBE0-D3(BJ)": 2.67}, {"member": "TeI2 (Z = I)", "PBE0-D3(BJ)": 2.681}]}]}